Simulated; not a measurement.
{"material": "monolayer BiOBr on Re(0001)", "family": "contacts to monolayer semiconductors", "design": {"channel": "BiOBr", "contact": "Re", "face": null}, "system": "monolayer BiOBr on Re(0001)", "channel": "BiOBr", "contact": "Re", "contact_structure": "hcp", "contact_face": "(0001)", "method": "One unstrained sheet on a slab of the contact, relaxed in r²SCAN+rVV10 by our DFT code, with 0.1 eV of Gaussian smearing, from a structure that the learned potential PET-MAD had chosen and relaxed. The Fermi level and the electrostatic potential are from r²SCAN+rVV10 single points in our DFT code. The work of separation is from r²SCAN+rVV10 single points on the whole and its two parts, in our DFT code. The free sheet's HSE06 band edges, from our DFT code, with spin–orbit shifts from HSE06 runs with and without the coupling in our DFT code, are placed by the electrostatic potential at the sheet's innermost atoms. The values are the cells' weighted mean. The check against measurements used spin–orbit shifts from r²SCAN+rVV10 in VASP, and wasn't repeated with the shifts that are used here.", "check_against_measurements": {"summary": "Against published spectra of 18 monolayers on clean conductors (such as those of Bruix et al.), hole barriers were 0.20 eV off (root mean square, and 0.64 at worst), and the change from one channel to another 0.13 eV off, while three monolayer transistors' electron barriers (Xing et al. and Liu et al.) were 0.16 to 0.63 eV under the calculated ones. The change from one contact to another is much less sure: in those spectra it was 0.23 eV off, no better than predicting no change (0.20), and in devices, mostly of thicker flakes that were calculated as one sheet, it was 0.34 eV off against 0.42, a gain that rests on one laboratory's series, with only 5 of 14 large calculated changes measured at half their size or more. One more measured contact gave no result, as its relaxation didn't settle. A later comparison, with one spectrum each of MoSSe, WSSe, PtTe₂, phosphorene, arsenene and PbI₂ (such as that of Sakano et al.), was worse: their hole barriers were 0.38 eV off (0.73 for phosphorene), and a change of channel 0.41 eV, against 0.73 for predicting none. Beyond those, only the dichalcogenides of Mo and W, PtSe₂, InSe and GaSe were compared. The other properties, the metallic compounds and most of the other contacts weren't.", "properties": {"electron barrier": {"bar": "missed, with an error of 0.23 eV in a change of contact in spectra, against 0.20 for predicting no change, though it met the bar in devices and, over all the spectra, for a change of channel", "least_change_taken_as_resolved": "0.45 eV"}, "hole barrier": {"bar": "missed, with an error of 0.23 eV in a change of contact in spectra, against 0.20 for predicting no change, though it met the bar in devices and, over all the spectra, for a change of channel", "least_change_taken_as_resolved": "0.45 eV"}}, "failed": {"a barrier's change between two contacts, against spectra": "an error in a change of 0.23 eV, against a bar of 0.40 and 0.20 for predicting no change, though it beat that against devices"}}, "limits": "This is an ideal, clean and static contact to an undoped sheet, unlike a metal that is evaporated straight onto one. The free sheet's edges are moved rigidly, which leaves out the contact's screening of the gap and the mixing of their states. Barriers read from transistors can be far lower. Only pure Fe, Co and Ni have spin, and no charge density wave is looked for, though a contact's free top layer can relax into one. The sheet can shift one thin slab's work function by up to about 0.3 eV.", "caution": "Some of these results are doubtful; see the notes after them.", "definitions": "The electron barrier is the sheet's conduction edge less the Fermi level, and the hole barrier the Fermi level less its valence edge. The spacing is between the two facing planes of atoms. The work of separation parts the two without letting either relax.", "free_sheet": {"structure": "matlockite type", "lattice_A": [3.898, 3.898], "ionisation_energy_eV": 7.879, "electron_affinity_eV": 4.886}, "values": {"electron_barrier_eV": -0.661, "hole_barrier_eV": 3.655, "work_function_of_slab_underside_eV": 5.018, "vacuum_level_change_on_adding_sheet_eV": -0.743, "rigid_work_of_separation_J_per_m2": 0.607, "spacing_between_outer_planes_A": 2.689}, "cells": [{"contact_thickness": "4 planes", "contact_strains": [0.0122, 0.0018], "area_A2": 106.39, "weight": 0.5, "values": {"electron_barrier_eV": -0.667, "hole_barrier_eV": 3.66, "work_function_of_slab_underside_eV": 5.033, "vacuum_level_change_on_adding_sheet_eV": -0.762, "rigid_work_of_separation_J_per_m2": 0.639, "spacing_between_outer_planes_A": 2.671}, "largest_force_eV_per_A": 0.028, "structure_from_learned_potential": {"cell_A": [[3.898, 3.898, 0.0], [-15.594, 11.695, 0.0], [0.0, 0.0, 29.063]], "symbols": ["Bi", "Br", "Bi", "O", "O", "Br", "Bi", "Br", "Bi", "O", "O", "Br", "Bi", "Br", "Bi", "O", "O", "Br", "Bi", "Br", "Bi", "O", "O", "Br", "Bi", "Br", "Bi", "O", "O", "Br", "Bi", "Br", "Bi", "O", "O", "Br", "Bi", "Br", "Bi", "O", "O", "Br", "Re", "Re", "Re", "Re", "Re", "Re", "Re", "Re", "Re", "Re", "Re", "Re", "Re", "Re", "Re", "Re", "Re", "Re", "Re", "Re", "Re", "Re", "Re", "Re", "Re", "Re", "Re", "Re", "Re", "Re", "Re", "Re", "Re", "Re", "Re", "Re", "Re", "Re", "Re", "Re", "Re", "Re", "Re", "Re", "Re", "Re", "Re", "Re", "Re", "Re", "Re", "Re", "Re", "Re", "Re", "Re", "Re", "Re", "Re", "Re", "Re", "Re", "Re", "Re"], "positions_A": [[-15.171, 19.022, 20.477], [-13.219, 20.966, 22.063], [-13.22, 20.971, 17.975], [-15.168, 20.97, 19.198], [-13.224, 19.022, 19.195], [-15.159, 19.022, 16.303], [-11.259, 15.105, 20.317], [-9.266, 17.006, 21.911], [-9.386, 17.13, 17.83], [-11.282, 17.092, 19.103], [-9.337, 15.122, 18.977], [-11.415, 15.265, 16.227], [-11.262, 19.01, 20.436], [-9.27, 20.913, 22.017], [-9.363, 21.01, 17.916], [-11.272, 20.974, 19.197], [-9.347, 19.028, 19.101], [-11.359, 19.115, 16.111], [-7.395, 11.234, 20.223], [-5.457, 13.194, 21.845], [-5.411, 13.147, 17.731], [-7.385, 13.174, 18.92], [-5.424, 11.221, 18.986], [-7.367, 11.196, 16.043], [-7.375, 15.114, 20.223], [-5.412, 17.048, 21.841], [-5.458, 17.096, 17.731], [-7.382, 17.079, 18.979], [-5.438, 15.12, 18.918], [-7.445, 15.175, 15.951], [-3.488, 7.339, 20.439], [-1.579, 9.325, 22.02], [-1.491, 9.24, 17.922], [-3.472, 9.256, 19.11], [-1.523, 7.325, 19.198], [-3.366, 7.222, 16.133], [-3.502, 11.245, 20.326], [-1.592, 13.232, 21.915], [-1.475, 13.116, 17.84], [-3.484, 13.162, 18.984], [-1.51, 11.218, 19.112], [-3.334, 11.078, 16.228], [0.003, -0.007, 13.55], [1.963, 1.93, 13.443], [-0.714, 2.693, 13.499], [-3.421, 3.417, 13.566], [1.199, 4.608, 13.497], [-1.467, 5.358, 13.443], [-4.146, 6.124, 13.5], [-6.834, 6.829, 13.549], [-9.523, 7.568, 13.474], [-2.23, 8.04, 13.497], [-4.896, 8.788, 13.444], [-7.566, 9.525, 13.482], [-10.233, 10.226, 13.491], [-12.891, 10.959, 13.484], [-8.28, 12.171, 13.489], [-10.959, 12.889, 13.479], [-1.137, 1.137, 11.392], [0.812, 3.086, 11.392], [-1.868, 3.817, 11.392], [-4.548, 4.548, 11.392], [0.081, 5.766, 11.392], [-2.599, 6.497, 11.392], [-5.279, 7.228, 11.392], [-7.959, 7.959, 11.392], [-10.64, 8.69, 11.392], [-3.33, 9.178, 11.392], [-6.01, 9.909, 11.392], [-8.69, 10.64, 11.392], [-11.37, 11.37, 11.392], [-14.051, 12.102, 11.392], [-9.421, 13.32, 11.392], [-12.102, 14.051, 11.392], [0.0, 0.0, 9.098], [1.949, 1.949, 9.098], [-0.731, 2.68, 9.098], [-3.411, 3.411, 9.098], [1.218, 4.629, 9.098], [-1.462, 5.36, 9.098], [-4.142, 6.091, 9.098], [-6.822, 6.822, 9.098], [-9.502, 7.553, 9.098], [-2.193, 8.041, 9.098], [-4.873, 8.772, 9.098], [-7.553, 9.502, 9.098], [-10.234, 10.234, 9.098], [-12.914, 10.964, 9.098], [-8.284, 12.183, 9.098], [-10.964, 12.914, 9.098], [-1.137, 1.137, 7.0], [0.812, 3.086, 7.0], [-1.868, 3.817, 7.0], [-4.548, 4.548, 7.0], [0.081, 5.766, 7.0], [-2.599, 6.497, 7.0], [-5.279, 7.228, 7.0], [-7.959, 7.959, 7.0], [-10.64, 8.69, 7.0], [-3.33, 9.178, 7.0], [-6.01, 9.909, 7.0], [-8.69, 10.64, 7.0], [-11.37, 11.37, 7.0], [-14.051, 12.102, 7.0], [-9.421, 13.32, 7.0], [-12.102, 14.051, 7.0]]}, "structure_after_dft": {"cell_A": [[3.898, 3.898, 0.0], [-15.594, 11.695, 0.0], [0.0, 0.0, 29.063]], "symbols": ["Bi", "Br", "Bi", "O", "O", "Br", "Bi", "Br", "Bi", "O", "O", "Br", "Bi", "Br", "Bi", "O", "O", "Br", "Bi", "Br", "Bi", "O", "O", "Br", "Bi", "Br", "Bi", "O", "O", "Br", "Bi", "Br", "Bi", "O", "O", "Br", "Bi", "Br", "Bi", "O", "O", "Br", "Re", "Re", "Re", "Re", "Re", "Re", "Re", "Re", "Re", "Re", "Re", "Re", "Re", "Re", "Re", "Re", "Re", "Re", "Re", "Re", "Re", "Re", "Re", "Re", "Re", "Re", "Re", "Re", "Re", "Re", "Re", "Re", "Re", "Re", "Re", "Re", "Re", "Re", "Re", "Re", "Re", "Re", "Re", "Re", "Re", "Re", "Re", "Re", "Re", "Re", "Re", "Re", "Re", "Re", "Re", "Re", "Re", "Re", "Re", "Re", "Re", "Re", "Re", "Re"], "positions_A": [[-15.173, 19.028, 20.364], [-13.222, 20.98, 21.939], [-13.223, 20.977, 17.872], [-15.17, 20.978, 19.095], [-13.223, 19.03, 19.094], [-15.158, 19.017, 16.255], [-11.263, 15.118, 20.303], [-9.303, 17.057, 21.883], [-9.353, 17.106, 17.822], [-11.277, 17.093, 19.064], [-9.329, 15.13, 19.012], [-11.346, 15.204, 16.218], [-11.27, 19.026, 20.353], [-9.309, 20.961, 21.921], [-9.337, 20.993, 17.848], [-11.276, 20.978, 19.094], [-9.339, 19.031, 19.063], [-11.308, 19.056, 16.122], [-7.375, 11.234, 20.264], [-5.431, 13.188, 21.851], [-5.42, 13.177, 17.775], [-7.374, 13.181, 18.993], [-5.42, 11.232, 19.006], [-7.402, 11.26, 16.092], [-7.371, 15.127, 20.267], [-5.417, 17.07, 21.852], [-5.43, 17.084, 17.771], [-7.376, 17.083, 19.012], [-5.426, 15.129, 18.994], [-7.365, 15.113, 16.097], [-3.479, 7.338, 20.347], [-1.546, 9.301, 21.916], [-1.509, 9.268, 17.843], [-3.472, 9.268, 19.051], [-1.526, 7.332, 19.094], [-3.461, 7.313, 16.105], [-3.486, 11.241, 20.295], [-1.547, 13.202, 21.875], [-1.499, 13.152, 17.807], [-3.476, 13.176, 19.007], [-1.513, 11.227, 19.052], [-3.388, 11.144, 16.211], [0.01, -0.012, 13.522], [1.958, 1.94, 13.463], [-0.714, 2.687, 13.487], [-3.417, 3.415, 13.525], [1.214, 4.614, 13.484], [-1.464, 5.362, 13.456], [-4.142, 6.107, 13.487], [-6.843, 6.841, 13.518], [-9.509, 7.568, 13.474], [-2.205, 8.043, 13.483], [-4.886, 8.783, 13.464], [-7.565, 9.511, 13.475], [-10.237, 10.235, 13.491], [-12.896, 10.969, 13.477], [-8.285, 12.181, 13.499], [-10.967, 12.899, 13.473], [-1.137, 1.137, 11.423], [0.812, 3.086, 11.423], [-1.868, 3.817, 11.423], [-4.548, 4.548, 11.423], [0.081, 5.766, 11.423], [-2.599, 6.497, 11.423], [-5.279, 7.228, 11.423], [-7.959, 7.959, 11.423], [-10.64, 8.69, 11.423], [-3.33, 9.178, 11.423], [-6.01, 9.909, 11.423], [-8.69, 10.64, 11.423], [-11.37, 11.37, 11.423], [-14.051, 12.102, 11.423], [-9.421, 13.32, 11.423], [-12.102, 14.051, 11.423], [0.0, 0.0, 9.096], [1.949, 1.949, 9.096], [-0.731, 2.68, 9.096], [-3.411, 3.411, 9.096], [1.218, 4.629, 9.096], [-1.462, 5.36, 9.096], [-4.142, 6.091, 9.096], [-6.822, 6.822, 9.096], [-9.502, 7.553, 9.096], [-2.193, 8.041, 9.096], [-4.873, 8.772, 9.096], [-7.553, 9.502, 9.096], [-10.234, 10.234, 9.096], [-12.914, 10.964, 9.096], [-8.284, 12.183, 9.096], [-10.964, 12.914, 9.096], [-1.137, 1.137, 7.029], [0.812, 3.086, 7.029], [-1.868, 3.817, 7.029], [-4.548, 4.548, 7.029], [0.081, 5.766, 7.029], [-2.599, 6.497, 7.029], [-5.279, 7.228, 7.029], [-7.959, 7.959, 7.029], [-10.64, 8.69, 7.029], [-3.33, 9.178, 7.029], [-6.01, 9.909, 7.029], [-8.69, 10.64, 7.029], [-11.37, 11.37, 7.029], [-14.051, 12.102, 7.029], [-9.421, 13.32, 7.029], [-12.102, 14.051, 7.029]]}}, {"contact_thickness": "5 planes", "contact_strains": [0.0122, 0.0018], "area_A2": 106.39, "weight": 0.5, "values": {"electron_barrier_eV": -0.656, "hole_barrier_eV": 3.649, "work_function_of_slab_underside_eV": 5.003, "vacuum_level_change_on_adding_sheet_eV": -0.725, "rigid_work_of_separation_J_per_m2": 0.575, "spacing_between_outer_planes_A": 2.707}, "largest_force_eV_per_A": 0.036, "structure_from_learned_potential": {"cell_A": [[3.898, 3.898, 0.0], [-15.594, 11.695, 0.0], [0.0, 0.0, 31.307]], "symbols": ["Bi", "Br", "Bi", "O", "O", "Br", "Bi", "Br", "Bi", "O", "O", "Br", "Bi", "Br", "Bi", "O", "O", "Br", "Bi", "Br", "Bi", "O", "O", "Br", "Bi", "Br", "Bi", "O", "O", "Br", "Bi", "Br", "Bi", "O", "O", "Br", "Bi", "Br", "Bi", "O", "O", "Br", "Re", "Re", "Re", "Re", "Re", "Re", "Re", "Re", "Re", "Re", "Re", "Re", "Re", "Re", "Re", "Re", "Re", "Re", "Re", "Re", "Re", "Re", "Re", "Re", "Re", "Re", "Re", "Re", "Re", "Re", "Re", "Re", "Re", "Re", "Re", "Re", "Re", "Re", "Re", "Re", "Re", "Re", "Re", "Re", "Re", "Re", "Re", "Re", "Re", "Re", "Re", "Re", "Re", "Re", "Re", "Re", "Re", "Re", "Re", "Re", "Re", "Re", "Re", "Re", "Re", "Re", "Re", "Re", "Re", "Re", "Re", "Re", "Re", "Re", "Re", "Re", "Re", "Re", "Re", "Re"], "positions_A": [[-15.172, 19.009, 22.721], [-13.219, 20.952, 24.307], [-13.225, 20.962, 20.216], [-15.17, 20.958, 21.444], [-13.227, 19.011, 21.436], [-15.164, 19.014, 18.551], [-11.263, 15.092, 22.562], [-9.27, 16.995, 24.156], [-9.388, 17.116, 20.072], [-11.284, 17.079, 21.346], [-9.34, 15.109, 21.224], [-11.414, 15.249, 18.475], [-11.264, 18.998, 22.676], [-9.273, 20.901, 24.261], [-9.366, 20.999, 20.158], [-11.275, 20.962, 21.438], [-9.349, 19.015, 21.343], [-11.362, 19.102, 18.36], [-7.398, 11.221, 22.478], [-5.461, 13.183, 24.098], [-5.413, 13.133, 19.986], [-7.388, 13.16, 21.173], [-5.427, 11.208, 21.241], [-7.373, 11.181, 18.288], [-7.38, 15.103, 22.474], [-5.417, 17.038, 24.091], [-5.46, 17.08, 19.981], [-7.386, 17.064, 21.226], [-5.441, 15.107, 21.172], [-7.445, 15.154, 18.201], [-3.489, 7.325, 22.689], [-1.579, 9.311, 24.27], [-1.495, 9.23, 20.172], [-3.474, 9.245, 21.362], [-1.527, 7.313, 21.444], [-3.372, 7.213, 18.382], [-3.504, 11.232, 22.58], [-1.595, 13.22, 24.169], [-1.478, 13.104, 20.092], [-3.486, 13.15, 21.239], [-1.513, 11.207, 21.364], [-3.341, 11.071, 18.482], [0.001, -0.007, 15.782], [1.962, 1.93, 15.678], [-0.715, 2.692, 15.734], [-3.422, 3.417, 15.798], [1.199, 4.608, 15.732], [-1.468, 5.358, 15.678], [-4.147, 6.124, 15.736], [-6.835, 6.828, 15.782], [-9.522, 7.569, 15.706], [-2.23, 8.04, 15.732], [-4.895, 8.787, 15.678], [-7.565, 9.526, 15.718], [-10.234, 10.225, 15.725], [-12.892, 10.959, 15.718], [-8.282, 12.171, 15.722], [-10.959, 12.89, 15.71], [-1.137, 1.137, 13.614], [0.812, 3.086, 13.614], [-1.868, 3.817, 13.614], [-4.548, 4.548, 13.614], [0.081, 5.766, 13.614], [-2.599, 6.497, 13.614], [-5.279, 7.228, 13.614], [-7.959, 7.959, 13.614], [-10.64, 8.69, 13.614], [-3.33, 9.178, 13.614], [-6.01, 9.909, 13.614], [-8.69, 10.64, 13.614], [-11.37, 11.37, 13.614], [-14.051, 12.102, 13.614], [-9.421, 13.32, 13.614], [-12.102, 14.051, 13.614], [0.0, 0.0, 11.37], [1.949, 1.949, 11.37], [-0.731, 2.68, 11.37], [-3.411, 3.411, 11.37], [1.218, 4.629, 11.37], [-1.462, 5.36, 11.37], [-4.142, 6.091, 11.37], [-6.822, 6.822, 11.37], [-9.502, 7.553, 11.37], [-2.193, 8.041, 11.37], [-4.873, 8.772, 11.37], [-7.553, 9.502, 11.37], [-10.234, 10.234, 11.37], [-12.914, 10.964, 11.37], [-8.284, 12.183, 11.37], [-10.964, 12.914, 11.37], [-1.137, 1.137, 9.105], [0.812, 3.086, 9.105], [-1.868, 3.817, 9.105], [-4.548, 4.548, 9.105], [0.081, 5.766, 9.105], [-2.599, 6.497, 9.105], [-5.279, 7.228, 9.105], [-7.959, 7.959, 9.105], [-10.64, 8.69, 9.105], [-3.33, 9.178, 9.105], [-6.01, 9.909, 9.105], [-8.69, 10.64, 9.105], [-11.37, 11.37, 9.105], [-14.051, 12.102, 9.105], [-9.421, 13.32, 9.105], [-12.102, 14.051, 9.105], [0.0, 0.0, 7.0], [1.949, 1.949, 7.0], [-0.731, 2.68, 7.0], [-3.411, 3.411, 7.0], [1.218, 4.629, 7.0], [-1.462, 5.36, 7.0], [-4.142, 6.091, 7.0], [-6.822, 6.822, 7.0], [-9.502, 7.553, 7.0], [-2.193, 8.041, 7.0], [-4.873, 8.772, 7.0], [-7.553, 9.502, 7.0], [-10.234, 10.234, 7.0], [-12.914, 10.964, 7.0], [-8.284, 12.183, 7.0], [-10.964, 12.914, 7.0]]}, "structure_after_dft": {"cell_A": [[3.898, 3.898, 0.0], [-15.594, 11.695, 0.0], [0.0, 0.0, 31.307]], "symbols": ["Bi", "Br", "Bi", "O", "O", "Br", "Bi", "Br", "Bi", "O", "O", "Br", "Bi", "Br", "Bi", "O", "O", "Br", "Bi", "Br", "Bi", "O", "O", "Br", "Bi", "Br", "Bi", "O", "O", "Br", "Bi", "Br", "Bi", "O", "O", "Br", "Bi", "Br", "Bi", "O", "O", "Br", "Re", "Re", "Re", "Re", "Re", "Re", "Re", "Re", "Re", "Re", "Re", "Re", "Re", "Re", "Re", "Re", "Re", "Re", "Re", "Re", "Re", "Re", "Re", "Re", "Re", "Re", "Re", "Re", "Re", "Re", "Re", "Re", "Re", "Re", "Re", "Re", "Re", "Re", "Re", "Re", "Re", "Re", "Re", "Re", "Re", "Re", "Re", "Re", "Re", "Re", "Re", "Re", "Re", "Re", "Re", "Re", "Re", "Re", "Re", "Re", "Re", "Re", "Re", "Re", "Re", "Re", "Re", "Re", "Re", "Re", "Re", "Re", "Re", "Re", "Re", "Re", "Re", "Re", "Re", "Re"], "positions_A": [[-15.182, 19.014, 22.628], [-13.234, 20.97, 24.201], [-13.23, 20.961, 20.132], [-15.179, 20.961, 21.357], [-13.23, 19.015, 21.361], [-15.168, 19.005, 18.508], [-11.267, 15.103, 22.566], [-9.304, 17.044, 24.147], [-9.358, 17.093, 20.084], [-11.283, 17.079, 21.328], [-9.336, 15.118, 21.275], [-11.357, 15.197, 18.474], [-11.276, 19.014, 22.616], [-9.314, 20.947, 24.184], [-9.342, 20.981, 20.117], [-11.282, 20.964, 21.359], [-9.343, 19.018, 21.327], [-11.328, 19.046, 18.402], [-7.381, 11.216, 22.522], [-5.436, 13.169, 24.105], [-5.428, 13.161, 20.035], [-7.381, 13.167, 21.254], [-5.427, 11.214, 21.261], [-7.415, 11.247, 18.353], [-7.377, 15.113, 22.526], [-5.414, 17.047, 24.115], [-5.434, 17.069, 20.036], [-7.382, 17.072, 21.276], [-5.433, 15.114, 21.253], [-7.366, 15.096, 18.373], [-3.488, 7.322, 22.605], [-1.557, 9.288, 24.175], [-1.517, 9.251, 20.107], [-3.481, 9.251, 21.309], [-1.533, 7.317, 21.357], [-3.461, 7.281, 18.379], [-3.495, 11.226, 22.55], [-1.564, 13.192, 24.136], [-1.507, 13.135, 20.062], [-3.481, 13.159, 21.262], [-1.52, 11.211, 21.31], [-3.39, 11.124, 18.459], [0.009, -0.012, 15.756], [1.96, 1.938, 15.687], [-0.708, 2.688, 15.717], [-3.417, 3.414, 15.761], [1.216, 4.612, 15.71], [-1.463, 5.36, 15.681], [-4.138, 6.112, 15.716], [-6.84, 6.836, 15.753], [-9.509, 7.569, 15.696], [-2.206, 8.042, 15.709], [-4.889, 8.785, 15.69], [-7.564, 9.514, 15.701], [-10.238, 10.234, 15.72], [-12.896, 10.971, 15.702], [-8.286, 12.18, 15.727], [-10.967, 12.899, 15.697], [-1.137, 1.137, 13.623], [0.812, 3.086, 13.623], [-1.868, 3.817, 13.623], [-4.548, 4.548, 13.623], [0.081, 5.766, 13.623], [-2.599, 6.497, 13.623], [-5.279, 7.228, 13.623], [-7.959, 7.959, 13.623], [-10.64, 8.69, 13.623], [-3.33, 9.178, 13.623], [-6.01, 9.909, 13.623], [-8.69, 10.64, 13.623], [-11.37, 11.37, 13.623], [-14.051, 12.102, 13.623], [-9.421, 13.32, 13.623], [-12.102, 14.051, 13.623], [0.0, 0.0, 11.368], [1.949, 1.949, 11.368], [-0.731, 2.68, 11.368], [-3.411, 3.411, 11.368], [1.218, 4.629, 11.368], [-1.462, 5.36, 11.368], [-4.142, 6.091, 11.368], [-6.822, 6.822, 11.368], [-9.502, 7.553, 11.368], [-2.193, 8.041, 11.368], [-4.873, 8.772, 11.368], [-7.553, 9.502, 11.368], [-10.234, 10.234, 11.368], [-12.914, 10.964, 11.368], [-8.284, 12.183, 11.368], [-10.964, 12.914, 11.368], [-1.137, 1.137, 9.126], [0.812, 3.086, 9.126], [-1.868, 3.817, 9.126], [-4.548, 4.548, 9.126], [0.081, 5.766, 9.126], [-2.599, 6.497, 9.126], [-5.279, 7.228, 9.126], [-7.959, 7.959, 9.126], [-10.64, 8.69, 9.126], [-3.33, 9.178, 9.126], [-6.01, 9.909, 9.126], [-8.69, 10.64, 9.126], [-11.37, 11.37, 9.126], [-14.051, 12.102, 9.126], [-9.421, 13.32, 9.126], [-12.102, 14.051, 9.126], [0.0, 0.0, 7.023], [1.949, 1.949, 7.023], [-0.731, 2.68, 7.023], [-3.411, 3.411, 7.023], [1.218, 4.629, 7.023], [-1.462, 5.36, 7.023], [-4.142, 6.091, 7.023], [-6.822, 6.822, 7.023], [-9.502, 7.553, 7.023], [-2.193, 8.041, 7.023], [-4.873, 8.772, 7.023], [-7.553, 9.502, 7.023], [-10.234, 10.234, 7.023], [-12.914, 10.964, 7.023], [-8.284, 12.183, 7.023], [-10.964, 12.914, 7.023]]}}], "notes_on_the_results": {"notes": ["in the slab's own method the sheet's conduction edge lies at −0.48 eV from the Fermi level, so with 0.1 eV of smearing electrons enter that band and hold the Fermi level there; the electron barrier uses HSE06's edge with its spin–orbit shift, which lies at −0.18 eV from that one", "a negative electron barrier means that there is none, and its size is overstated, by up to 0.18 eV, since in the slab's own method, which has no spin–orbit coupling, that band begins to fill so much later", "some of the sheet's atoms lie about a bond's length from the contact's, so mixed states may lie in its gap"]}, "run_times": ["starting structure from the learned potential PET-MAD, 2 runs (106 to 122 atoms): 68 to 75 s each on 16 vCPUs (AMD EPYC).", "r²SCAN+rVV10 relaxation in our DFT code, 2 runs (106 to 122 atoms): 466 to 603 s each on 60 vCPUs (AMD EPYC).", "r²SCAN+rVV10 single point in our DFT code, 2 runs (106 to 122 atoms): 303 to 358 s each on 60 vCPUs (Intel Xeon).", "r²SCAN+rVV10 single points on the whole and its two parts in our DFT code, 2 runs (106 to 122 atoms): 318 to 358 s each on 60 vCPUs (AMD EPYC, Intel Xeon).", "HSE06 run on the free sheet of BiOBr for its spin–orbit shifts, without the coupling, started from r²SCAN, in our DFT code (6 atoms): 557 s on 16 vCPUs (Intel Xeon).", "HSE06 run on the free sheet of BiOBr for its spin–orbit shifts, with the coupling, started from r²SCAN, in our DFT code (6 atoms): 3,389 s on 16 vCPUs (Intel Xeon)."]}